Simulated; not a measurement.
{"formula": "NH4CoPO4·H2O", "space_group": "Pmn2_1", "property": "surface energy and band edges", "of": {"face": "(1 1 0)", "termination": "H, with half a plane of H at 0.39 Å, O at 0.58 Å and O at 1.06 Å beneath it as cut"}, "method": {"name": "r²SCAN+U+rVV10 (U = 2.3 eV on Co) on a slab, with HSE06 for the band edges that are marked so", "program": "dft", "known_error": "Magnets with a gap are untested, and on ten faces of other crystals ionisation energies were on average 0.8 eV too low in r²SCAN and 0.4 eV off in HSE06, and up to 1.7 and 1.1 too low. No slab in those tests had a U."}, "notes": ["The slab was started in the crystal's magnetic order, and no other was tried at the face.", "Layers, chains or molecules can stay where the learned potential left them, with forces under the limit, so the outer atoms' moves are unsure.", "The moments are sizes, for each element's outermost atoms, however deep those lie. Each is within a sphere whose radius is about 0.4 of its atom's shortest bond, so a change in that bond at the face changes the value by that alone.", "The cut isn't flat, but goes round some atoms.", "The cut breaks 4.1 Co–O (2.05 Å) bonds per nm², besides 8.1 H···O (1.95 to 1.98 Å) hydrogen bonds, for the two new faces together.", "The slab is bare and stoichiometric. A learned potential (PET-OMat) chose its cut and starting positions, from which r²SCAN+U+rVV10 relaxed it, with its middle held. A reconstruction may have been missed.", "The remaining notes are on the crystal's structure and ground state.", "In our tests on oxides, the gap in r²SCAN with a U missed measured ones by 0.5 eV on average, and was about as often too wide as too narrow.", "r²SCAN+U+rVV10 can choose the wrong magnetic order, or give one to a crystal that really has none."], "caution": "Some of these results are doubtful; see the notes after them.", "values": {"surface_energy_J_per_m2": 0.53, "ionisation_energy_eV": 5.32, "electron_affinity_eV": 1.89, "ionisation_energy_hse06_eV": 5.86, "electron_affinity_hse06_eV": 1.22, "gap_at_face_eV": 3.43, "tensile_surface_stress_averaged_over_directions_N_per_m": 0.1, "outer_atoms_move_out_from_slab_middle_A": {"H": -0.27}, "moment_within_spheres_of_topmost_atoms_μB": {"Co": 2.55}, "their_moment_within_spheres_in_the_crystal_μB": {"Co": 2.61}}, "structure": {"cell": {"a": 5.592, "b": 8.73, "c": 4.752}, "sites": [["N", "2a", 0, 0.0269, 0], ["H", "2a", 0, 0.9615, 0.1844], ["H", "2a", 0, 0.9555, 0.8238], ["H", "4b", 0.1389, 0.3103, 0.4373], ["H", "4b", 0.1518, 0.0932, 0.9952], ["Co", "2a", 0, 0.4741, 0.8649], ["P", "2a", 0, 0.6929, 0.4379], ["O", "2a", 0, 0.2953, 0.5592], ["O", "2a", 0, 0.6656, 0.123], ["O", "2a", 0, 0.8662, 0.4977], ["O", "4b", 0.2199, 0.6169, 0.5856]], "relaxed_in": "r²SCAN+U+rVV10 (U = 2.3 eV on Co)", "starting_structure": "a measured one from the Crystallography Open Database", "slab": {"atoms": 140, "thickness_A": 23.5, "surface_cell": {"a": 4.75, "b": 10.37, "gamma": 90.0}}}, "ground_state": {"method": "r²SCAN+U+rVV10", "program": "dft", "energy_above_hull_meV_per_atom": 0, "magnetic_order": "antiferromagnetic"}, "notes_on_the_results": {"notes": ["In HSE06 the crystal and the slab may have their open shells in different states, so its band edges are less sure.", "In the slab's middle, the orbitals that have a U started from the crystal's own filling. Near its faces they went on from a thinner slab's, which had started from that too. The free atoms were slightly shaken. Some or all of the outer Co ions ended in another filling than the crystal's. The outer ions' other fillings weren't searched, and one may lie lower."]}, "run_times": {"this_property": ["The learned potential PET-OMat, first guess at the structure, which DFT may not use (28 atoms): 9 s on 4 vCPUs (Intel Xeon).", "The learned potential PET-OMat, screening and relaxations of candidate slabs, 4 runs: from 3.2 min (at most 96 atoms, 1 face) to 13 min (at most 200 atoms, 5 faces) on 16 vCPUs (AMD EPYC), summing to 32 min.", "r²SCAN+U+rVV10 relaxation in a fixed cell, 9 runs (spin-polarised): from 34 s (28 atoms, 60 k-points, 6 steps) to 6.4 min (56 atoms, 8 k-points, cell with vacuum, 9 steps) on 16 vCPUs (Intel Xeon), summing to 27 min.", "r²SCAN+U+rVV10 single point, 12 runs (spin-polarised): from 15 s (28 atoms, 60 k-points) to 4.3 min (140 atoms, 10 k-points, cell with vacuum) on 16 vCPUs (Intel Xeon), summing to 14 min.", "r²SCAN+U+rVV10 single point with band energies, 5 runs (spin-polarised): from 10 s (28 atoms, 32 k-points, bands at 1 k-point) to 9.1 min (140 atoms, 10 k-points, bands at 22 k-points, cell with vacuum) on 16 vCPUs (Intel Xeon), summing to 16 min.", "HSE06 single point with band energies (28 atoms, 24 k-points, bands at 2 k-points, spin-polarised): 64 s on 16 vCPUs (Intel Xeon).", "HSE06 single point, 3 runs (spin-polarised, cell with vacuum): from 2.6 min (56 atoms, 6 k-points) to 6.2 min (84 atoms, 6 k-points) on 16 vCPUs (Intel Xeon), summing to 14 min.", "Together these used 28 vCPU-hours.", "These runs were for 3 cuts of its faces together."]}}